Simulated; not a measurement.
{"title": "F• breaking the Si–Si back bond of (*GeF)(*Si)₂SiF, on Si₀.₅Ge₀.₅(100)-(2×1), with one F on each dimer atom, at site 6", "sort": "a radical's attack on a back bond", "process": "chemical etching, by neutral molecules or atoms in a vacuum, with no ions, light or solvent", "equation": "(*GeF)(*Si)₂SiF + F(g) → (*GeF)(*Si)SiF₂ + *Si•", "notation": "A star marks an atom that is bound to the rest of the solid, a dot a dangling bond, and (g) one molecule or atom in the gas.", "surface": "Si₀.₅Ge₀.₅(100)-(2×1), with one F on each dimer atom. It was made from the H-ended face, with F in place of each H.", "molecules": ["F, fluorine atom"], "series": [{"series": "A radical breaks one of a surface atom's bonds (the surface: Si₀.₅Ge₀.₅(100)-(2×1), with one F on each dimer atom; the site: 6; the bond: to *Si (a back bond); the atom's end groups: F; the atom's bonds to the solid: 3; the atom that the radical attacks: the reacting one)", "what_changes": "the etchant", "here": "F"}, {"series": "A radical breaks one of a surface atom's bonds (the etchant: F; the surface: Si₀.₅Ge₀.₅(100)-(2×1), with one F on each dimer atom; the site: 6; the atom's end groups: F; the atom's bonds to the solid: 3; the atom that the radical attacks: the reacting one; the kind of bond: one to the solid)", "what_changes": "the bond", "here": "to *Si (a back bond)"}, {"series": "A radical breaks one of a surface atom's bonds (the etchant: F; the atom's end groups: F; the atom's bonds to the solid: 3; the atom that the radical attacks: the reacting one; the kind of bond: one to the solid)", "what_changes": "the surface and its site, and where an atom has unlike bonds the one that breaks", "here": "Si₀.₅Ge₀.₅(100)-(2×1), with one F on each dimer atom; site 6; (*GeF)(*Si)₂SiF; bond to *Si (a back bond)"}, {"series": "A radical breaks one of a surface atom's bonds (the etchant: F; the surface: Si₀.₅Ge₀.₅(100)-(2×1), with one F on each dimer atom; the site: 6; the atom's end groups at first: F; the atom that the radical attacks: the reacting one; the kind of bond: one to the solid; the earlier steps' gas: F₂)", "what_changes": "the number of earlier steps on that atom, and where an atom has unlike bonds the one that breaks", "here": "0, (*GeF)(*Si)₂SiF, bond to *Si (a back bond)"}, {"series": "A radical breaks one of a surface atom's bonds (the etchant: X; the surface: Si₀.₅Ge₀.₅(100)-(2×1), with one X on each dimer atom; the site: atom 55, (*GeX)(*Si)₂SiX; the bond: to *Si (a back bond); the atom's end groups: X; the atom's bonds to the solid: 3; the atom that the radical attacks: the reacting one)", "what_changes": "the halogen X", "here": "F"}], "method": {"slab": "The slab was cut from the bulk crystal, with 7 atomic layers and an H-capped back. The lowest 2 layers and their H are held. For this record DFT relaxed all but the 32 held atoms of the slab's 80 (Ge₂₈Si₂₈H₁₆F₈), in a periodic cell of 11.07 by 11.07 Å at 90° (1.22 nm²) that is 25 Å high.", "dft": "Plane-wave PAW DFT, with a cutoff of 570 eV (around which the plane waves fade out), a 2×2 mesh of k-points shifted from Γ by 0.5 and 0.5 of a step, Gaussian smearing of 0.01 eV and a dipole correction. Each gas is one molecule in a box, at the same cutoff. Structures were converged on r²SCAN+rVV10's own forces, to 0.03 eV/Å unless a doubt says otherwise, by our optimiser, in which a learned potential only chooses the next point. Each energy is then a single point with a search for lower electronic states, magnetic ones included. The values in HSE06-D3(BJ), rev-vdW-DF2 and RPBE are such single points on r²SCAN+rVV10's structures, and not those methods' own minima or saddles. RPBE has no dispersion term, so can put a state that dispersion binds, as it does a large adsorbed molecule, far too high. The values on a finer k-mesh are single points on the same structures.", "search": "Paths were searched with the potential PET-MAD (PET-MAD-S 1.6, learned from r²SCAN without spin), with D3(BJ) added. From 2 choices of reacting atoms it relaxed 113 poses with the bonds half made, tried to climb from 11 of them to saddles, and drove the bonds from 26 other starts, and found 27 paths, repeats included. 3 of the lowest paths were then tried in DFT. A path, or another reaction altogether, may exist. Beside those counts, a second search from 25 new starts, with another learned potential, offered DFT one further path. Paths that begin after some other reaction were refused. That was so for 5 of the first search's tries, so another reaction may come first. Products with no other broken bond were also sought from every side of the bond. In a further try DFT led the etchant to the bond along 5 open lines, which PET-MAD had helped to choose. On a line, one of the etchant's atoms was held near points 0.2 Å apart while the rest relaxed roughly, and was then let go. Saddles were sought freely from the humps of any line that ended as asked. Of 5 starts, 2 gave the step's new bonds with no other change, and 3 took the etchant to another atom or bond. That gave no whole path that could be used.", "zero_point_terms": "They are harmonic, from the vibrations of 9 atoms at and around the reacting bonds, with all the others held.", "warnings": "The optimiser's points go through the program's interface for dynamics, which can warn of a trajectory's energy whenever the search jumps to an unrelated structure. A real change of electronic state at a given structure shows against its single point, and is then listed as a doubt."}, "known_errors": ["For five abstractions of H from silanes and germane by H or Br atoms in the gas, whose measured activation energies are 0.03 to 0.22 eV, r²SCAN+rVV10 and HSE06-D3(BJ) gave no barrier, and CCSD(T) on r²SCAN+rVV10's paths was 67% too low, so all missed our mark. The highest step of one atom's removal didn't predict the measured activation energies of eight whole etches of Si and SiO₂, and missed our mark. Three of those, all by halogens or their atoms, had a stage for which no path to a stable product was found, and the other five were off by 0.8 eV on average (about 80%).", "In a random 44 steps with a whole barrier, a harder search from another seed moved that by a mean 0.04 eV (3%), and lowered no highest saddle by over 0.05 eV, but in two it found only a barrier 0.3 or 0.5 eV (5 or 48%) higher. Of eight with a partial or stray path, it lowered one by 1.05 eV (75% of those barriers' mean). Of 11 with no barrier, it gave a saddle in one. ", "Energies are electronic ones, extrapolated to no smearing, with no zero-point, thermal or entropy terms and no spin–orbit coupling. They hold for this slab and coverage, and the slab's size wasn't varied for this case.", "So the lack of a path doesn't show that this step is hard."], "doubts": ["Semilocal DFT spreads an unpaired electron too widely, which usually lowers a radical's barriers, and can remove them.", "The alloy is one random arrangement, with each layer half Ge and every dimer Si–Ge, whereas Ge gathers at a real face.", "Some of these results are doubtful; see the notes after them."], "reacting_bonds": {"mechanism_searched": "The radical binds to the reacting Si atom, and the bond parts. An attack on the bond's other atom is another step.", "where_the_product's_search_began": "directly", "bonds_to_form": ["Si55–F81"], "bonds_to_break": ["Si55–Si47"]}, "outcome": "No path for this step was found, so the barrier is unknown. The search ended thus: “The etchant had already reacted where the path began.” The product is the lowest that a separate search with the potential found, relaxed by DFT. That was the first search's, and a lower one was then found. One line along which DFT led the etchant ended with the step's bonds made and parted, but only after the etchant had bound to another atom and been led on from there.", "values": [{"quantity": "barrier", "definition": "No path was found.", "eV": null}, {"quantity": "reaction energy", "definition": "The energy of the surface after the step less that of the reactants apart. It's negative where the step releases energy.", "eV": {"r²SCAN+rVV10": -3.65, "HSE06-D3(BJ)": -3.38, "rev-vdW-DF2": -3.79, "RPBE": -3.23, "r²SCAN+rVV10 on a finer k-mesh": -3.65}, "agreement": "The slab's 3 methods with dispersion agree on the sign, and span 0.41 eV, or 11% of r²SCAN+rVV10's value. RPBE, without dispersion, has the same sign as r²SCAN+rVV10.", "zero_point_term_to_add_eV": {"r²SCAN+rVV10": 0.06}}, {"quantity": "reaction energy to the lowest product found", "definition": "The same equation's energy, to the lowest product of a separate search over sites and conformers, which a learned potential proposed and DFT relaxed. No path to that product was calculated. This case's series take this value. Its route or site: directly. In it Si48 is bonded to Si35, Si40 and Ge56; Si55 is bonded to F81, F79, Si47 and Ge54; F81 is bonded to Si55.", "eV": {"r²SCAN+rVV10": -3.79, "HSE06-D3(BJ)": -3.53, "rev-vdW-DF2": -3.9, "RPBE": -3.41, "r²SCAN+rVV10 on a finer k-mesh": -3.79}, "agreement": "The slab's 3 methods with dispersion agree on the sign, and span 0.37 eV, or 10% of r²SCAN+rVV10's value. RPBE, without dispersion, has the same sign as r²SCAN+rVV10."}], "notes": ["RPBE's values are less sure, since the program warned of the surface after the step (changed spin)."], "states": {"about": "All of these are r²SCAN+rVV10's, unless a key names another method. An atom's number is its place in the cell, and a bonded neighbour is any atom within about 1.3 times the sum of the covalent radii, which at a saddle can be a mere contact. Energies count from the surface before the step, with any arriving gas far away. Bader's charges are left out where their basins were doubtful, and on a slab with covalent bonds between like atoms, where their signs can mislead. Löwdin's are on another scale, and are too positive by the electrons that their orbitals miss, as their mean shows. Atoms' moments are Hirshfeld's. A slab's gap and edges are those of the whole thin slab at its k-points, surface states and underside included, so they aren't the material's own. Those points omit Γ, so they can overstate even the slab's gap, and serve only to compare states. The dipole is the whole cell's, and is positive where its positive end is on top.", "in_order": [{"state": "the surface before the step", "is": "a minimum", "lengths_Å": {"Si55–Si47": 2.35}, "bonded_neighbours_Å": {"Si47": "Si55 2.35, Ge38 2.39, Ge39 2.40, Ge50 2.40", "Si55": "F79 1.59, Si47 2.35, Si48 2.36, Ge54 2.47"}, "loewdin_charges_e": {"Si47": 0.03, "Si55": 0.73, "mean of all atoms": 0.04}, "gap_eV": {"r²SCAN+rVV10": 1.4, "HSE06-D3(BJ)": 1.82}, "band_edges_from_the_vacuum_eV": {"r²SCAN+rVV10": {"highest_filled": -7.02, "lowest_empty": -5.61}, "HSE06-D3(BJ)": {"highest_filled": -7.36, "lowest_empty": -5.54}}, "dipole_e_Å": -1.38}, {"state": "the arriving gas", "is": "an atom of F", "bonded_neighbours_Å": {"F81": "none"}, "loewdin_charges_e": {"F81": 0.0, "mean of all atoms": 0.0}, "moments_muB": {"molecule": 1.0, "F81": 1.0}}, {"state": "the surface after the step", "is": "a minimum", "energy_eV": -3.65, "lengths_Å": {"Si55–F81": 1.59, "Si55–Si47": 3.17}, "bonded_neighbours_Å": {"Si47": "Ge38 2.36, Ge39 2.38, Ge50 2.39", "Si55": "F81 1.59, F79 1.60, Si48 2.39, Ge54 2.45", "F81": "Si55 1.59"}, "loewdin_charges_e": {"Si47": 0.08, "Si55": 1.2, "F81": -0.44, "mean of all atoms": 0.04}, "moments_muB": {"cell": 1.0, "Si47": 0.44}, "gap_eV": {"r²SCAN+rVV10": 0.58, "HSE06-D3(BJ)": 0.88}, "band_edges_from_the_vacuum_eV": {"r²SCAN+rVV10": {"highest_filled": -6.78, "lowest_empty": -6.2}, "HSE06-D3(BJ)": {"highest_filled": -7.1, "lowest_empty": -6.22}}, "dipole_e_Å": -1.4}]}, "structures": {"about": "Positions in Å of the reacting groups and the atoms that hold them, with the vacuum along +z. The minima and saddles are r²SCAN+rVV10's. The slab is periodic in its plane, so two bonded atoms may be printed a cell apart.", "the surface before the step": "Ge38 11.06 8.32 12.40; Ge39 8.34 11.06 12.61; Si47 9.76 9.64 13.92; Si48 12.49 12.37 13.81; Ge50 8.81 7.77 15.08; Ge54 13.32 8.89 15.08; Si55 11.56 10.62 15.08; F79 11.20 11.05 16.57", "the surface after the step": "Ge38 11.06 8.33 12.37; Ge39 8.32 11.07 12.60; Si47 9.75 9.63 13.83; Si48 12.49 12.36 13.90; Ge50 8.83 7.81 15.07; Ge54 13.39 8.76 15.12; Si55 12.09 10.78 15.65; F79 13.08 11.27 16.80; F81 10.69 10.72 16.39"}, "notes_on_the_results": {"doubts": ["The program warned of the electronic state or energy of the lowest product (changed spin).", "The program warned of the lowest product in rev-vdW-DF2 (changed spin).", "The program warned of the lowest product in RPBE (changed spin).", "One of the potential's lowest adsorbed complexes reacted as DFT relaxed it, by this step or another, so there may be a way with no barrier.", "The program warned of the electronic state or energy of the surface after the step (changed spin)."]}, "run_times": ["r²SCAN+rVV10 relaxation, with the learned potential PET-MAD choosing the steps, 8 runs (80 to 81 atoms): 42 to 3,471 s each on 16 vCPUs (AMD EPYC, Intel Xeon).", "r²SCAN+rVV10 single point, with a search for lower electronic states, 11 runs (80 to 81 atoms): 64 to 2,108 s each on 16 vCPUs (AMD EPYC, AMD EPYC 9755, Intel Xeon, Intel Xeon Platinum 8259CL).", "search for the step's paths with the learned potential PET-MAD and D3(BJ), 2 runs (81 atoms): 1,193 to 2,417 s each on 16 vCPUs (Intel Xeon).", "starts for a second search with the learned potential PET-MAD and D3(BJ), 2 runs (81 atoms): 80 to 121 s each on 8 vCPUs (AMD EPYC, Intel Xeon).", "searches for saddles and their ends with a learned potential, and not DFT, 2 runs (81 atoms): 11 to 55 s each on one shared H100.", "single points on a second search's paths with the learned potential PET-MAD and D3(BJ), 2 runs (81 atoms): 31 to 72 s each on 4 vCPUs (Intel Xeon).", "r²SCAN+rVV10 relaxation of a molecule in the DFT code, with the learned potential PET-MAD choosing the steps (1 atoms): 19 s on 8 vCPUs (AMD EPYC).", "r²SCAN+rVV10 single point of a molecule in the DFT code, with a search for lower electronic states, 2 runs (1 atoms): 22 to 42 s each on 8 vCPUs (AMD EPYC).", "r²SCAN+rVV10 search for saddles and their ends in the DFT code, with the learned potential PET-MAD choosing the steps, 2 runs (81 atoms): 2,604 to 11,578 s each on 16 vCPUs (Intel Xeon).", "search for the lowest product with the learned potential PET-MAD and D3(BJ) (81 atoms): 301 s on 16 vCPUs (AMD EPYC).", "rev-vdW-DF2 single point of a molecule in the DFT code, with a search for lower electronic states (1 atoms): 17 s on 8 vCPUs (AMD EPYC).", "RPBE single point of a molecule in the DFT code, with a search for lower electronic states (1 atoms): 8 s on 8 vCPUs (AMD EPYC).", "HSE06-D3(BJ) single point of a molecule in the DFT code, with a search for lower electronic states (1 atoms): 10 s on 8 vCPUs (AMD EPYC).", "rev-vdW-DF2 single point, with a search for lower electronic states, 4 runs (80 to 81 atoms): 61 to 562 s each on 16 vCPUs (AMD EPYC, AMD EPYC 9755, Intel Xeon).", "RPBE single point, with a search for lower electronic states, 4 runs (80 to 81 atoms): 67 to 403 s each on 16 vCPUs (AMD EPYC, AMD EPYC 9755, Intel Xeon).", "HSE06-D3(BJ) single point, with a search for lower electronic states (80 atoms): 24 s on one H200.", "HSE06-D3(BJ) single point, with a search for lower electronic states, 3 runs (81 atoms): 20 to 25 s each on one H100.", "r²SCAN+rVV10 single point, with a search for lower electronic states, 3 runs (81 atoms): 177 to 487 s each on 32 vCPUs (AMD EPYC, Intel Xeon).", "r²SCAN+rVV10 force constants by finite differences in the DFT code, 4 runs (80 to 81 atoms): 330 to 2,453 s each on 16 vCPUs (AMD EPYC, AMD EPYC 9755, Intel Xeon 6975P-C).", "r²SCAN+rVV10 force constants by finite differences in the DFT code (1 atoms): 24 s on 8 vCPUs (AMD EPYC).", "search for open lines to the bond with the learned potential PET-MAD and D3(BJ) (81 atoms): 645 s on 16 vCPUs (AMD EPYC).", "r²SCAN+rVV10 search for a direct attack in the DFT code, with the learned potential PET-MAD choosing the steps, 5 runs (81 atoms): 1,917 to 8,825 s each on 16 vCPUs (AMD EPYC, Intel Xeon).", "search for an intact product with the learned potential PET-MAD and D3(BJ) (81 atoms): 430 s on 16 vCPUs (AMD EPYC)."]}